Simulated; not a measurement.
{"formula": "CsMgPdF5", "space_group": "Imma", "property": "Bader charges", "method": {"name": "r²SCAN, with Bader's analysis of the density", "program": "our DFT code", "known_error": "In our tests on over 100 crystals, our DFT code's and VASP's mean charges of an element differed by 0.01 e in the median, and by about 0.3 e at most, in perchlorates, where our DFT code's match a calculation with all the electrons."}, "notes": ["Sites are numbered by element in the order of the structure's list, and are given only where an element's atoms differ by 0.05 e or more.", "A Bader charge is not an oxidation state: in a salt it's usually smaller, and in an alloy it also counts how the atoms share the space.", "Our own script averages the atoms' charges, and gives any maximum of the density on a bond between two like atoms of a non-metal or metalloid to those atoms.", "The remaining notes are on the crystal's structure and ground state.", "In our tests on compounds of Rh, Ir, Pd, Pt or Au with oxygen or a halogen, the gap in r²SCAN was typically 30 to 50% narrower than HSE06's, which may itself be too wide."], "structure": {"cell": {"a": 6.528, "b": 7.493, "c": 10.544}, "sites": [["Cs", "4e", 0, 0.25, 0.621], ["Mg", "4a", 0, 0, 0], ["Pd", "4c", 0.25, 0.25, 0.25], ["F", "4e", 0, 0.25, 0.9353], ["F", "16j", 0.2241, 0.0627, 0.1201]], "relaxed_in": "r²SCAN", "starting_structure": "a calculated one, made by putting other elements into a structure from the Materials Project or the Crystallography Open Database and relaxing it with the learned potential PET-OMat"}, "values": {"mean_charges_e": {"Cs": 0.94, "Mg": 1.8, "Pd": 1.11, "F": -0.77}, "charges_of_unlike_sites_e": {"F1": -0.89, "F2": -0.74}, "mean_basin_volumes_Å3": {"Cs": 34.6, "Mg": 4.5, "Pd": 17.6, "F": 14.5}}, "ground_state": {"method": "r²SCAN", "program": "our DFT code", "energy_above_hull_meV_per_atom": 7, "magnetic_order": "none"}, "run_times": {"this_property": ["Our DFT code, r²SCAN single point with Bader charges (16 atoms, 144 k-points): 29 s on 4 vCPUs (Intel Xeon)."]}}